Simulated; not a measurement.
{"formula": "AuS", "space_group": "C2/m", "property": "lattice thermal conductivity", "of": {"temperature_K": 300}, "method": {"name": "the phonons' Boltzmann equation with three-phonon, four-phonon and isotope scattering, and wave-like tunnelling between branches, on forces from r²SCAN+rVV10", "program": "The DFT code, phono3py 4.13 and FourPhonon 1.3, with our own scripts for the force constants", "known_error": "In our test of r²SCAN+rVV10 near 300 K on 14 crystals of layers or chains, and none of molecules, it was typically a factor of 1.4 from the measured value, and mostly too high."}, "notes": ["The conductivity is a mean over directions, for the perfect lattice as it is at 0 K, whether or not that survives to this temperature.", "The force constants were fitted to the forces in 178 randomly displaced supercells, without the long-range forces of Born charges, for which the crystal's gap in r²SCAN+rVV10 is too narrow.", "Across weak bonds the value is the least sure: in three layered crystals, other random supercells moved it by 11 to 24%, and the ratio of the best direction to the worst by up to 37%.", "The strongest bonds set the cubic forces' share, which says little of a loosely held atom.", "The carriers' medians are weighted by the heat that each mode carries, and that of the free path needn't be the product of the other two. These medians follow whichever modes still carry the heat, so more scattering can raise them.", "The carriers' speed along a direction is only its part that way, and the figures that name no direction are of the mean.", "Branches are counted from the lowest at each wavevector.", "The phonons' mesh has 1,330 wavevectors, and a listed mode's share of the heat is that of all its equivalent wavevectors together. The modes nearest Γ also stand for the longer waves that the mesh misses, so their shares, and those of the lowest frequencies, depend on the mesh. The four-phonon rates are sampled at random, so the lifetime and share of a mode that is scattered mostly that way can be far off.", "Tunnelling between branches is in the conductivity, and is left out of the shares of the heat and of the medians.", "The grains' walls are taken to scatter every phonon. The values by axis within one grain include tunnelling.", "An element's sites are numbered in the order in which the structure lists them.", "Wavevectors q are in the reciprocal axes of the conventional cell.", "The values leave out spin–orbit coupling."], "caution": "The crystal's structure or ground state is in some doubt; see the notes after the results.", "structure": {"cell": {"a": 12.129, "b": 3.518, "c": 8.175, "beta": 103.91}, "sites": [["Au", "4i", 0.0397, 0, 0.297], ["Au", "4i", 0.3551, 0, 0.9861], ["S", "4i", 0.3277, 0, 0.6941], ["S", "4i", 0.4057, 0, 0.2791]], "relaxed_in": "r²SCAN+rVV10", "starting_structure": "a calculated one from the Alexandria database"}, "values": {"conductivity_W_per_m_K": 9.2, "conductivity_by_axis_W_per_m_K": {"a": 1.8, "b": 24, "c": 2.1}, "principal_conductivities_W_per_m_K": [1.7, 2.1, 24], "isotopically_pure_conductivity_W_per_m_K": 9.2, "conductivity_in_100_nm_grains_W_per_m_K": 6.2, "conductivity_by_axis_within_one_100_nm_grain_W_per_m_K": {"a": 1.3, "b": 16, "c": 1.4}, "frequency_below_which_heat_is_carried_in_100_nm_grains_cm-1": {"50%": 90, "90%": 141}, "percent_of_heat_by_the_lowest_three_branches_in_100_nm_grains": 21, "lattice_thermal_diffusivity_mm2_per_s": 5.2, "isochoric_heat_capacity_MJ_per_m3_K": 1.78, "heat_carriers": {"median_free_path_nm": 45, "median_speed_km_per_s": 2.1, "median_lifetime_ps": 21, "percent_of_heat_capacity_that_carries_half_the_heat": 4.2}, "heat_carriers_along_the_best_direction": {"median_speed_km_per_s": 2.3, "median_lifetime_ps": 21, "percent_of_heat_capacity_that_carries_half_the_heat": 3.4}, "heat_carriers_along_the_worst_direction": {"median_speed_km_per_s": 0.72, "median_lifetime_ps": 25, "percent_of_heat_capacity_that_carries_half_the_heat": 0.86}, "frequency_below_which_heat_is_carried_cm-1": {"50%": 90, "90%": 136}, "percent_of_heat_by_frequency_cm-1": {"0 to 20": 10, "20 to 40": 16, "40 to 60": 8, "60 to 80": 11, "80 to 100": 18, "100 to 120": 18, "120 to 140": 11, "140 to 160": 6, "over 160": 3}, "percent_of_heat_by_branch": {"1": 9, "2": 8, "3": 7, "4": 5, "5": 3, "6": 3, "7 to 24": 65}, "modes_that_carry_the_most_heat": [{"branch": 3, "at": "q = (0, 1/19, 1/7)", "equivalent_wavevectors": 4, "frequency_cm-1": 20, "speed_km_per_s": 3.3, "lifetime_ps": 100, "percent_of_heat": 1.6}, {"branch": 2, "at": "q = (0, 1/19, 2/7)", "equivalent_wavevectors": 4, "frequency_cm-1": 20, "speed_km_per_s": 3.2, "lifetime_ps": 72, "percent_of_heat": 0.8}, {"branch": 3, "at": "q = (0, 1/19, 0)", "equivalent_wavevectors": 2, "frequency_cm-1": 19, "speed_km_per_s": 3.6, "lifetime_ps": 74, "percent_of_heat": 0.7}, {"branch": 2, "at": "q = (0, 1/19, 3/7)", "equivalent_wavevectors": 4, "frequency_cm-1": 21, "speed_km_per_s": 2.9, "lifetime_ps": 59, "percent_of_heat": 0.5}, {"branch": 2, "at": "q = (0, 1/19, 1/7)", "equivalent_wavevectors": 4, "frequency_cm-1": 16, "speed_km_per_s": 2.2, "lifetime_ps": 60, "percent_of_heat": 0.4}, {"branch": 1, "at": "q = (1/5, 0, 0)", "equivalent_wavevectors": 2, "frequency_cm-1": 6, "speed_km_per_s": 1.5, "lifetime_ps": 190, "percent_of_heat": 0.4}, {"branch": 4, "at": "q = (0, 2/19, 1/7)", "equivalent_wavevectors": 4, "frequency_cm-1": 35, "speed_km_per_s": 2.5, "lifetime_ps": 55, "percent_of_heat": 0.4}, {"branch": 3, "at": "q = (1/5, 1/19, −1/7)", "equivalent_wavevectors": 4, "frequency_cm-1": 24, "speed_km_per_s": 3.1, "lifetime_ps": 28, "percent_of_heat": 0.4}], "heat_capacity_weighted_anharmonic_linewidth_percent_of_frequency": 1.0, "cubic_forces_at_classical_thermal_displacements_percent_of_harmonic": 17, "four_phonon_percent_of_heat_carrying_phonons_scattering": 20, "tunnelling_percent_of_conductivity": 1}, "ground_state": {"method": "r²SCAN+rVV10", "program": "dft", "energy_above_hull_meV_per_atom": 6, "magnetic_order": "none"}, "notes_on_the_results": {"notes": ["The direction of the lowest principal value lies 17° from the normal to b and c.", "The conductivity would be 57% higher without four-phonon scattering, and 9% lower in the relaxation-time approximation. The rise without four-phonon scattering is more than those collisions' share suggests, partly since it rests on modes with little other scattering, which are sampled coarsely.", "Our own correction for the longest sound waves, which phono3py's mesh samples poorly, gives 3% of the conductivity.", "By the fitted force constants, the lowest optical mode at Γ is 23 cm⁻¹, with 78% of its kinetic energy on Au (58% on Au1 and 19% on Au2) and 22% on S (11% on S1 and 11% on S2); and the lowest mode of the waves that double the cell, at q = (0, 0, 1/2), is 11 cm⁻¹, moving the atoms mostly along a, with 86% of its kinetic energy on Au (44% on Au2 and 42% on Au1) and 14% on S. Under 40 cm⁻¹ the fit can be off by tens of cm⁻¹, and can hide a weak instability. A mode can be low because its atoms are heavy, so these shares needn't show which atom is held most loosely.", "A separate calculation of its harmonic spectrum, by frozen waves, found no imaginary mode at its own wavevectors.", "The remaining notes are on the crystal's structure and ground state.", "The crystal lies 6 meV per atom above another structure of this formula, one from our own calculations in space group C2/m too but with its atoms arranged differently.", "In r²SCAN+rVV10, a gap as narrow as this crystal's is often half the real one, or less."]}, "run_times": {"this_property": ["Drawing of randomly displaced supercells: 1 s on 4 vCPUs (AMD EPYC).", "r²SCAN+rVV10 single point, 182 runs: from 8 s (24 atoms, 36 k-points) to 73 s (40 atoms, 60 k-points) on 16 vCPUs, summing to 75 min.", "phono3py and FourPhonon, phonon Boltzmann transport with three-phonon scattering and randomly sampled four-phonon processes, after a fit of force constants to given forces (8 atoms, 1,330 three-phonon q-points): 4.8 min on 16 vCPUs (AMD EPYC).", "Together these used 21 vCPU-hours."]}}